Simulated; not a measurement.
{"property": "hyperfine couplings of a paramagnetic defect, as ESR and ENDOR would see them", "host": "wurtzite AlN", "formula": "AlN", "defect": "Hf on a site of Al next to a vacancy of Al", "symbol": "Hf_Al–v_Al", "charge": -1, "spin_S": "1/2", "method": "Every coupling is calculated by DFT, and not measured, in the plane-wave PAW program VASP 6.6.1 (a patched build), with the tensors as in Szász, Hornos, Marsman and Gali (Phys. Rev. B 88, 075202). Each is under its method's name: the screened hybrid HSE06; DD-PBE0, an unscreened hybrid with a share of 1/ε∞ = 0.236 of exact exchange (with ε∞ from r²SCAN in our DFT code); the meta-GGA r²SCAN; or the GGA PBEsol. With less exact exchange a trapped carrier tends to spread further. The cell has 160 sites, on r²SCAN's lattice from our DFT code, with the Γ point alone, a cutoff of 400 eV and the PAW files Al_GW, Hf_sv and N. The starting structure and the spin came from an earlier search over sites, shapes and spins, in r²SCAN and HSE06 in our DFT code. HSE06 relaxed it at that spin, aiming at forces under 0.05 eV/Å. Each method was then made self-consistent at that one structure and spin, from HSE06's orbitals. To show the one k-point's error, which is probably smaller in the hybrids, PBEsol was also run on a 2×2×2 Monkhorst–Pack mesh. The contact term includes VASP's perturbative term for the core's polarisation at N, which VASP finds with a GGA's potential in every method. It leaves out the frozen core's polarisation at Al and Hf. No quadrupole coupling is given for Hf, as the field gradient there depends too much on the PAW file or on spin–orbit coupling. The calculation is scalar-relativistic, with no spin–orbit coupling, and so has no g shift and no orbital term. It has no vibrations either. Nuclear spins, moments and abundances are from EasySpin's table, after Stone (IAEA INDC(NDS)-0658 and 0650).", "lab_check": "For nuclei other than transition-metal guests' own, the method passed its check against 73 measured couplings of 45 centres: HSE06's median error in a coupling's size was 7%, with 65 within 30%. DD-PBE0's was 7%, r²SCAN's 10% and PBEsol's 19%. HSE06's median error in 16 measured quadrupole couplings' sizes was 8%, and 58 of 71 centres had the point group of their source's model. Signs weren't checked, and many of the measured values were read from abstracts or from others' tables. Another 8 measured centres have no finished calculation.", "known_error": "In tests in HSE06 on a few centres, the largest coupling of the atom with the most spin changed by up to 7% in a cell twice as large (5 centres, in SiC, AlN, Si₃N₄ and HfO₂), by up to 3% with a higher cutoff and finer grids (9 centres), and by under 1% when relaxed further (10). In the first two of those tests, weaker couplings changed by up to 11% and 6%. All of those were at the Γ point. For five more centres in smaller cells of InGaZnO₄, In₂O₃ and ZnO, three of them at a mean-value point, the higher cutoff and finer grids changed none by over 4%. In narrower gaps the spin reaches further, and the errors are larger: for Se⁺ in Si, in PBEsol, 512 sites on a mesh changed the nearest Si's coupling by about 20%, and a weaker one by over a factor of two. Each PAW file was tested on a few small radicals or free ions, against all-electron X2C in PySCF in the same functional, with the coupling's operator by our own code. Each isotope below has VASP's error in a for the worst test with s-like spin, and for the worst with pure p or d spin, whose a comes from polarisation alone, where there was such a test. Those errors are percentages of the all-electron HSE06 value, and a positive one lies on the side away from zero. With p or d spin, much of r²SCAN's and PBEsol's difference from HSE06 in a is this error in the core's treatment, so b and the atoms' spins compare the functionals more fairly. The field gradients weren't tested in that way. Quadrupole couplings of B, Zn, Ga, Ge and In may be somewhat off. Searching 61 defects again, with three times the random moves, found a lower state at 7 of their 183 stable charges (4%).", "definitions": "Couplings are for H = S·A·I, with the state's whole spin S, and include the sign of the isotope's magnetic moment. The isotropic part a is the contact term. The axial part b is half of the dipolar principal value of largest size, so an axial tensor has a + 2b along its axis and a − b across it. At g = 2, 28.0 MHz splits a line by 1 mT. Vzz is the electric field gradient's principal value of largest size, and η is |Vxx − Vyy|/|Vzz|. In the methods other than HSE06, b and Vzz are from the principal values whose axes lie nearest to HSE06's. An atom's spin is the net spin, in electrons, of all the space that is nearer to it than to any other atom, so a vacancy's is shared among its neighbours. The parts by angular momentum are those within its PAW sphere, which misses much of a diffuse orbital and can take in some of a neighbour's. Places are in Å from the defect's middle. They and the axes are in the Cartesian frame of the primitive cell below. A small v is a vacancy.", "notes": ["The quadrupole coupling of Al may be somewhat too small, through its PAW file."], "structure_in_HSE06": {"in_words": "One Hf lies 0.38 Å from a 4-fold site of Al, with 5 N at 1.93 to 2.54 Å. A 4-fold site of Al is empty, 2.72 Å from the Hf.", "atoms_as_element_x_y_z_spin": ["Hf 0.74 0.43 1.06 0.00", "N -0.92 -0.56 1.06 0.01", "N 0.98 0.56 -1.47 0.01", "N 2.52 -0.56 0.79 0.00", "N -2.44 0.55 -1.68 0.03", "N 0.79 2.47 0.79 0.00", "N -0.75 -2.49 -1.72 0.84", "N 0.83 0.48 3.27 0.00"]}, "spin_on_all_atoms_by_element": {"HSE06": {"Al": 0.01, "Hf": 0.0, "N": 0.99}, "DD-PBE0": {"Al": 0.01, "Hf": 0.0, "N": 0.99}, "r²SCAN": {"Al": 0.01, "Hf": 0.0, "N": 0.99}, "PBEsol": {"Al": 0.03, "Hf": 0.0, "N": 0.97}, "PBEsol on the mesh": {"Al": 0.03, "Hf": 0.0, "N": 0.97}}, "isotopes": {"¹⁷⁷Hf": {"I": "7/2", "γ/2π_MHz/T": 1.728, "Q_barn": 3.37, "natural_abundance_percent": 18.6, "tests_on_radicals": {"with pure d spin": "none", "with s-like spin": {"all_electron_a_in_HSE06_MHz": 511, "VASP's_error_percent": {"HSE06": 10, "r²SCAN": 10, "PBEsol": 12}}, "VASP's_error_in_b_in_HSE06_percent": -7}}, "¹⁴N": {"I": "1", "γ/2π_MHz/T": 3.078, "Q_barn": 0.02044, "natural_abundance_percent": 99.632, "tests_on_radicals": {"with s-like spin": {"all_electron_a_in_HSE06_MHz": 127, "VASP's_error_percent": {"HSE06": 2, "r²SCAN": 13, "PBEsol": 5}}, "with pure p spin": {"all_electron_a_in_HSE06_MHz": 26.2, "VASP's_error_percent": {"HSE06": 6, "r²SCAN": 67, "PBEsol": 22}}, "VASP's_error_in_b_in_HSE06_percent": 3}}, "²⁷Al": {"I": "5/2", "γ/2π_MHz/T": 11.103, "Q_barn": 0.1466, "natural_abundance_percent": 100.0, "tests_on_radicals": {"with s-like spin": {"all_electron_a_in_HSE06_MHz": 640, "VASP's_error_percent": {"HSE06": -1, "r²SCAN": -5, "PBEsol": 0}}, "with pure p spin": {"all_electron_a_in_HSE06_MHz": -118, "VASP's_error_percent": {"HSE06": 4, "r²SCAN": 11, "PBEsol": -4}}, "VASP's_error_in_b_in_HSE06_percent": 0}}}, "about_the_shells": "No symmetry was imposed on the runs. The approximate point group has those of the crystal's operations that keep the nearby atoms within 0.07 Å (0.2 Å in a flexible network, if its bonds match), and the main spins and their couplings within 15%, in HSE06 or on a mesh if one was run. Spins and tensors are averaged over it, since the supercell and its k-point often have less symmetry than the defect. Where they split like nuclei by more than that, the group found is too low. A shell is the nuclei of one element that lie about as far from the defect's middle and whose principal values match within about 5% of the largest, by symmetry or by chance. Its values are their mean, and its place, neighbours and axis are those of one of them. Only the defect's own atoms, those with the most spin and the most strongly coupled are given, and none that lies nearly as close to the defect's image in the next cell. The values are for one frozen structure, whose spin can be gathered on fewer atoms than ESR finds. A real centre that hops or tunnels between like distortions shows their average, and one on another of the host's sites may differ.", "approximate_point_group": "C1", "shells": [{"nucleus": "¹⁷⁷Hf", "count": 1, "role": "the defect's own", "place_Å": "0.74 0.43 1.06", "from_the_nearest_atom_with_the_most_spin_Å": 4.3, "neighbours": "5 N at 1.93 to 2.54 Å", "spin_on_each_atom": {"HSE06": 0.001, "DD-PBE0": 0.001, "r²SCAN": 0.001, "PBEsol": 0.0, "PBEsol on the mesh": 0.0}, "spin_in_its_sphere_in_HSE06": {"d": 0.001}, "isotropic_a_MHz": {"HSE06": -0.34, "DD-PBE0": -0.33, "r²SCAN": -0.27, "PBEsol": -0.22, "PBEsol on the mesh": -0.18}, "axial_b_MHz": {"HSE06": 0.13, "DD-PBE0": 0.13, "r²SCAN": 0.14, "PBEsol": 0.11, "PBEsol on the mesh": 0.13}, "principal_values_in_HSE06_MHz": [-0.54, -0.39, -0.08], "axis_of_b_in_HSE06": "-0.39 0.26 0.89"}, {"nucleus": "¹⁴N", "count": 1, "role": "the one with the most spin in HSE06", "place_Å": "-0.75 -2.49 -1.72", "neighbours": "3 Al at 1.87 to 1.89 Å", "spin_on_each_atom": {"HSE06": 0.837, "DD-PBE0": 0.835, "r²SCAN": 0.783, "PBEsol": 0.633, "PBEsol on the mesh": 0.637}, "spin_in_its_sphere_in_HSE06": {"s": 0.021, "p": 0.523}, "isotropic_a_MHz": {"HSE06": 29.2, "DD-PBE0": 28.6, "r²SCAN": 50.0, "PBEsol": 18.4, "PBEsol on the mesh": 18.8}, "core's_part_of_a_in_HSE06_MHz": -37.4, "axial_b_MHz": {"HSE06": 37.8, "DD-PBE0": 37.7, "r²SCAN": 36.0, "PBEsol": 28.4, "PBEsol on the mesh": 28.6}, "principal_values_in_HSE06_MHz": [105, -8.66, -8.53], "axis_of_b_in_HSE06": "-0.01 0.95 0.32", "quadrupole_coupling_eQVzz/h_MHz": {"HSE06": 5.53, "DD-PBE0": 5.53, "r²SCAN": 5.15, "PBEsol": 3.95, "PBEsol on the mesh": 3.97}, "η_in_HSE06": 0.03}, {"nucleus": "²⁷Al", "count": 1, "place_Å": "0.86 -3.13 -1.02", "from_the_nearest_atom_with_the_most_spin_Å": 1.87, "neighbours": "4 N at 1.87 to 1.89 Å", "spin_on_each_atom": {"HSE06": 0.002, "DD-PBE0": 0.002, "r²SCAN": -0.001, "PBEsol": 0.004, "PBEsol on the mesh": 0.003}, "spin_in_its_sphere_in_HSE06": {"s": -0.003, "p": -0.005, "d": 0.005}, "isotropic_a_MHz": {"HSE06": -29.6, "DD-PBE0": -29.5, "r²SCAN": -29.5, "PBEsol": -21.7, "PBEsol on the mesh": -21.6}, "axial_b_MHz": {"HSE06": 1.33, "DD-PBE0": 1.33, "r²SCAN": 1.1, "PBEsol": 1.16, "PBEsol on the mesh": 1.14}, "principal_values_in_HSE06_MHz": [-31.3, -30.6, -27.0], "axis_of_b_in_HSE06": "0.88 -0.03 0.47", "quadrupole_coupling_eQVzz/h_MHz": {"HSE06": 3.25, "DD-PBE0": 3.25, "r²SCAN": 3.08, "PBEsol": 3.14, "PBEsol on the mesh": 3.08}, "η_in_HSE06": 0.99}, {"nucleus": "²⁷Al", "count": 1, "place_Å": "-2.36 -3.13 -1.02", "from_the_nearest_atom_with_the_most_spin_Å": 1.87, "neighbours": "4 N at 1.87 to 1.90 Å", "spin_on_each_atom": {"HSE06": 0.0, "DD-PBE0": 0.0, "r²SCAN": -0.003, "PBEsol": 0.001, "PBEsol on the mesh": 0.001}, "spin_in_its_sphere_in_HSE06": {"s": -0.003, "p": -0.005, "d": 0.004}, "isotropic_a_MHz": {"HSE06": -29.4, "DD-PBE0": -29.2, "r²SCAN": -29.4, "PBEsol": -22.0, "PBEsol on the mesh": -22.2}, "axial_b_MHz": {"HSE06": 1.09, "DD-PBE0": 1.09, "r²SCAN": 0.8, "PBEsol": 0.77, "PBEsol on the mesh": 0.79}, "principal_values_in_HSE06_MHz": [-30.8, -30.2, -27.2], "axis_of_b_in_HSE06": "0.88 0.05 -0.48", "quadrupole_coupling_eQVzz/h_MHz": {"HSE06": 3.85, "DD-PBE0": 3.85, "r²SCAN": 3.66, "PBEsol": 3.67, "PBEsol on the mesh": 3.61}, "η_in_HSE06": 0.91}, {"nucleus": "²⁷Al", "count": 1, "place_Å": "-0.75 -2.21 -3.58", "from_the_nearest_atom_with_the_most_spin_Å": 1.89, "neighbours": "4 N at 1.87 to 1.89 Å", "spin_on_each_atom": {"HSE06": 0.003, "DD-PBE0": 0.003, "r²SCAN": 0.0, "PBEsol": 0.004, "PBEsol on the mesh": 0.004}, "spin_in_its_sphere_in_HSE06": {"s": -0.003, "p": -0.005, "d": 0.005}, "isotropic_a_MHz": {"HSE06": -25.8, "DD-PBE0": -25.6, "r²SCAN": -25.7, "PBEsol": -19.0, "PBEsol on the mesh": -19.2}, "axial_b_MHz": {"HSE06": 1.25, "DD-PBE0": 1.25, "r²SCAN": 1.01, "PBEsol": 0.9, "PBEsol on the mesh": 0.91}, "principal_values_in_HSE06_MHz": [-27.3, -26.8, -23.3], "axis_of_b_in_HSE06": "0.01 -0.54 0.84", "quadrupole_coupling_eQVzz/h_MHz": {"HSE06": -4.37, "DD-PBE0": -4.37, "r²SCAN": -4.14, "PBEsol": -4.03, "PBEsol on the mesh": -4.04}, "η_in_HSE06": 0.95}, {"nucleus": "¹⁴N", "count": 1, "place_Å": "0.82 -4.92 -1.64", "from_the_nearest_atom_with_the_most_spin_Å": 2.89, "neighbours": "4 Al at 1.89 to 1.90 Å", "spin_on_each_atom": {"HSE06": 0.035, "DD-PBE0": 0.035, "r²SCAN": 0.037, "PBEsol": 0.04, "PBEsol on the mesh": 0.04}, "spin_in_its_sphere_in_HSE06": {"s": 0.002, "p": 0.025}, "isotropic_a_MHz": {"HSE06": 4.37, "DD-PBE0": 4.32, "r²SCAN": 5.08, "PBEsol": 3.29, "PBEsol on the mesh": 3.44}, "core's_part_of_a_in_HSE06_MHz": -1.84, "axial_b_MHz": {"HSE06": 2.04, "DD-PBE0": 2.05, "r²SCAN": 2.2, "PBEsol": 2.16, "PBEsol on the mesh": 2.15}, "principal_values_in_HSE06_MHz": [8.44, 2.33, 2.33], "axis_of_b_in_HSE06": "-0.55 0.84 -0.03", "quadrupole_coupling_eQVzz/h_MHz": {"HSE06": -0.06, "DD-PBE0": -0.06, "r²SCAN": -0.06, "PBEsol": -0.07, "PBEsol on the mesh": -0.04}}, {"nucleus": "¹⁴N", "count": 1, "place_Å": "-2.31 -4.92 -1.65", "from_the_nearest_atom_with_the_most_spin_Å": 2.89, "neighbours": "4 Al at 1.88 to 1.90 Å", "spin_on_each_atom": {"HSE06": 0.033, "DD-PBE0": 0.033, "r²SCAN": 0.035, "PBEsol": 0.036, "PBEsol on the mesh": 0.036}, "spin_in_its_sphere_in_HSE06": {"s": 0.002, "p": 0.024}, "isotropic_a_MHz": {"HSE06": 4.21, "DD-PBE0": 4.17, "r²SCAN": 4.76, "PBEsol": 2.96, "PBEsol on the mesh": 2.92}, "core's_part_of_a_in_HSE06_MHz": -1.74, "axial_b_MHz": {"HSE06": 1.94, "DD-PBE0": 1.95, "r²SCAN": 2.07, "PBEsol": 1.97, "PBEsol on the mesh": 1.97}, "principal_values_in_HSE06_MHz": [8.1, 2.27, 2.27], "axis_of_b_in_HSE06": "0.56 0.83 -0.02", "quadrupole_coupling_eQVzz/h_MHz": {"HSE06": -0.05, "DD-PBE0": -0.05, "r²SCAN": -0.05, "PBEsol": -0.06, "PBEsol on the mesh": -0.01}}, {"nucleus": "²⁷Al", "count": 1, "place_Å": "2.37 -5.81 -1.06", "from_the_nearest_atom_with_the_most_spin_Å": 4.6, "neighbours": "4 N at 1.88 to 1.90 Å", "spin_on_each_atom": {"HSE06": 0.004, "DD-PBE0": 0.004, "r²SCAN": 0.004, "PBEsol": 0.004, "PBEsol on the mesh": 0.004}, "spin_in_its_sphere_in_HSE06": {"s": 0.001, "p": 0.002, "d": 0.001}, "isotropic_a_MHz": {"HSE06": 5.46, "DD-PBE0": 5.61, "r²SCAN": 6.3, "PBEsol": 6.15, "PBEsol on the mesh": 5.8}, "axial_b_MHz": {"HSE06": 1.09, "DD-PBE0": 1.1, "r²SCAN": 1.17, "PBEsol": 1.19, "PBEsol on the mesh": 1.19}, "principal_values_in_HSE06_MHz": [7.64, 4.39, 4.36], "axis_of_b_in_HSE06": "0.82 -0.45 0.35", "quadrupole_coupling_eQVzz/h_MHz": {"HSE06": 1.87, "DD-PBE0": 1.87, "r²SCAN": 1.85, "PBEsol": 1.84, "PBEsol on the mesh": 1.81}, "η_in_HSE06": 0.23}], "agreement_between_methods": {"about": "Each is against HSE06. The overlap is 1 − Σ|s − s′|/Σ(|s| + |s′|) over all atoms, and is 1 where their spins are the same. The counts and the mean are over the shells above that have a principal value of 5 MHz or more in HSE06, and the mean is of the changes' sizes, in the principal value whose axis lies nearest to that of HSE06's largest. DD-PBE0 has nearly HSE06's share of exact exchange in this host, so their agreement is little test.", "DD-PBE0": {"overlap_of_the_atoms'_spins": 1.0, "shells_with_the_same_sign_of_a": "7 of 7", "same_strongest_shell": true, "mean_change_in_the_largest_principal_value_percent": 1}, "r²SCAN": {"overlap_of_the_atoms'_spins": 0.94, "shells_with_the_same_sign_of_a": "7 of 7", "same_strongest_shell": true, "mean_change_in_the_largest_principal_value_percent": 8}, "PBEsol": {"overlap_of_the_atoms'_spins": 0.79, "shells_with_the_same_sign_of_a": "7 of 7", "same_strongest_shell": true, "mean_change_in_the_largest_principal_value_percent": 21}}, "host_crystal": {"space_group": "P6_3mc", "primitive_cell_Å": ["3.1071 0.0000 0.0000", "-1.5536 2.6908 0.0000", "0.0000 0.0000 4.9789"], "supercell_matrix": [[-4, 0, 0], [1, -2, 2], [2, 5, 0]], "nearest_image_Å": 12.4}, "run_times": ["a rough start in PBEsol or PBEsol+U, an HSE06 relaxation, and the couplings in HSE06 and then in the three other methods, and in PBEsol on a mesh, in VASP (159 atoms): 4,574 s on 16 vCPUs (AMD EPYC)."]}